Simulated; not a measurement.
{"formula": "Rb2PdICl3", "space_group": "Amm2", "property": "effective masses", "method": {"name": "r²SCAN+rVV10 without spin–orbit coupling or phonons, as the bare bands' conductivity masses, averaged over each edge's carriers at 300 K", "program": "The DFT code and BoltzTraP2 26.3.1"}, "notes": ["A carrier's mass is the harmonic mean over directions.", "The distance to the next band is the least at one k-point, among the states within 0.1 eV of the edge.", "Spin–orbit coupling on its heavy atoms can change the masses markedly.", "Values are capped at 50 mₑ. A heavier mass is only rough, and the interpolation's noise can make it far too light.", "Coordinates of k are in the reciprocal axes of the conventional cell.", "The remaining notes are on the crystal's structure and ground state.", "In our tests on compounds of Rh, Ir, Pd, Pt or Au with oxygen or a halogen, the gap in r²SCAN+rVV10 was typically 30 to 50% narrower than HSE06's, which may itself be too wide."], "caution": "Some of these results are doubtful; see the notes after them.", "values": {"electron_mass_mₑ": 0.86, "electron_masses_by_direction_mₑ": {"along c": 0.48, "along b": 0.77, "along a": 8.4}, "electron_density_of_states_mass_mₑ": 1.4, "effective_density_of_conduction_states_at_300_K_per_cm3": 4e+19, "conduction_bottom_at": "zone-boundary point k = (0, 1, 0)", "distance_to_the_next_conduction_band_eV": 3.83, "hole_mass_mₑ": 2.2, "hole_masses_by_direction_mₑ": {"along a": 0.74, "along c": "over 50", "along b": "over 50"}, "hole_density_of_states_mass_mₑ": 6.5, "effective_density_of_valence_states_at_300_K_per_cm3": 4.2e+20, "valence_top_at": "zone-boundary point k = (0, 1, 0)", "distance_to_the_next_valence_band_eV": 0.46}, "structure": {"cell": {"a": 4.388, "b": 11.099, "c": 9.624}, "sites": [["Rb", "4d", 0, 0.2254, 0], ["Pd", "2b", 0.5, 0, 0.2574], ["I", "2b", 0.5, 0, 0.5272], ["Cl", "2b", 0.5, 0, 0.0107], ["Cl", "4e", 0.5, 0.2089, 0.2555]], "relaxed_in": "r²SCAN+rVV10", "starting_structure": "a calculated one, made by putting other elements into a structure from the Materials Project or the Crystallography Open Database and relaxing it with the learned potential PET-OMat"}, "ground_state": {"method": "r²SCAN+rVV10", "program": "dft", "energy_above_hull_meV_per_atom": 24, "magnetic_order": "none"}, "notes_on_the_results": {"notes": ["Holes, whose edge lies at the zone-boundary point k = (0, 1, 0): 0.74 mₑ along a, 57 along c and 330 along b, with a harmonic mean of 2.19. Their density-of-states mass, with all bands and valleys, is 6.51 mₑ. At the edge's own wavevector, the next band lies 0.55 eV lower. Among the states within 0.1 eV of the edge, that vertical distance falls to about 0.46 eV.", "The gap of these bands, 1.20 eV, is well under HSE06's with spin–orbit coupling, 2.06, so their edges may be other states than the real ones, or have other shapes."], "on_the_method": {"known_error": "These bands' gap is far from HSE06's, which our tests don't cover, and a light band's mass can then be off by a factor of two or more."}}, "run_times": {"this_property": ["r²SCAN+rVV10 single point with band energies (7 atoms, 40 k-points, bands at 52 k-points): 10 s on 4 vCPUs (AMD EPYC).", "r²SCAN+rVV10 single point with band energies, 4 runs (7 atoms, 40 k-points): from 5 s (bands at 255 k-points) to 19 s (bands at 320 k-points) on 16 vCPUs, summing to 41 s.", "BoltzTraP2, band interpolation and Boltzmann transport (7 atoms, 3 bands, 451 irreducible k-points): 5 s on 4 vCPUs (AMD EPYC).", "Together these used 12 vCPU-minutes."]}}